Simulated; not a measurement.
{"formula": "GeO2", "space_group": "P4_2/mnm", "property": "relaxed structure and ground state", "method": {"name": "revPBE+D3", "program": "dft", "in_general": "The crystal is relaxed with density functional theory in a plane-wave PAW code, using revPBE+D3, with spin. That is revPBE, a GGA functional, with the D3(BJ) correction for dispersion forces. DFT starts from a learned potential's guess (PET-MAD or PET-OMat) where that lies near the starting structure, and from the starting structure too where the guess goes far. A few collinear magnetic orders are tried wherever a moment survives, and the relaxation keeps the starting symmetry unless such an order lowers it. All this is at 0 K, for perfectly ordered crystals, without zero-point energy, spin–orbit coupling or a Hubbard U."}, "values": {"volume_Å3_per_atom": 9.58, "density_g_per_cm3": 6.05, "formation_energy_eV_per_atom": -1.614, "band_gap_eV": 1.46, "least_direct_gap_eV": 1.46, "magnetic_order": "none"}, "structure": {"cell": {"a": 4.451, "c": 2.9}, "sites": [["Ge", "2a", 0, 0, 0], ["O", "4f", 0.3061, 0.3061, 0]], "relaxed_in": "revPBE+D3", "starting_structure": "a measured one from the Crystallography Open Database", "before_relaxation": {"space_group": "P4_2/mnm", "cell": {"a": 4.397, "c": 2.863}, "sites": [["Ge", "2a", 0, 0, 0], ["O", "4f", 0.3063, 0.3063, 0]]}}, "measured": ["Measured at an unlisted temperature: a = 4.397 Å and c = 2.863 Å (Haines et al., Physics and Chemistry of Minerals, 2000; COD 9006849). The relaxed volume is 3.8% larger. In the measured cell, the relaxed fractional coordinates put every atom within 0.01 Å of its measured place."], "notes_on_the_results": {"notes": ["Relaxed GeO₂: space group P4_2/mnm, 6 atoms in the primitive cell, 9.58 Å³ per atom, 6.05 g/cm³", "Neighbours: Ge has 6 O (4 at 1.90 and 2 at 1.93 Å) [GeO₆ octahedron, angles 80 to 100°]. O has 3 Ge (2 at 1.90 and 1 at 1.93 Å). The shortest Ge–Ge distance is 2.90 Å.", "Formation energy: −1.614 eV per atom, from Ge (space group Fd-3m) and O₂ molecules.", "Magnetism: no moments survive from a start with parallel spins.", "Band gap (revPBE+D3): 1.46 eV, direct, at Γ."]}, "run_times": {"this_calculation": ["revPBE+D3 single point, 2 runs (6 atoms): 3 s (648 k-points) and 4 s (160 k-points, spin-polarised) on 4 vCPUs (Intel Xeon).", "revPBE+D3 relaxation (6 atoms, 160 k-points, 5 steps): 6 s on 4 vCPUs (Intel Xeon).", "revPBE+D3 single point with band energies, 2 runs (6 atoms, 144 k-points): 1 s (bands at 3 k-points) and 2 s (bands at 118 k-points) on 4 vCPUs (AMD EPYC).", "s-dftd3, D3 dispersion energies at several volumes (6 atoms): 2 s on 4 vCPUs (AMD EPYC).", "Together these used 72 vCPU-seconds."]}}